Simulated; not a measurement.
{"formula": "NaMgBr2Cl", "space_group": "Cmcm", "property": "orbital make-up of the electronic states", "method": {"name": "r²SCAN, with Löwdin's projections of the states", "program": "our DFT code", "known_error": "In our tests on 61 crystals, our DFT code and VASP agreed within 0.05 eV on a centre and 1 point on a share nine times in ten, but another choice of orbitals often changes a share by 10 to 60% of itself, and typically moves a centre by 0.1 eV, or by 0.3 for an early metal's d and 0.7 for a metal's p."}, "notes": ["Our DFT code projects the states on free atoms' orbitals, made orthogonal by Löwdin's method, and our own script averages over energy, so counts and shares are approximate.", "A shell's centre is the mean energy of the middle 80% of its filled states, over all its element's atoms, and its marks are the means around their 10% and 90% points. Its count includes its share of the bonds, so a formally empty shell has one too.", "Energies are from the valence-band top, and states are counted down to −17 eV. A shell may have gaps between its marks, so its centre is a mean and needn't be a level. Weight in a distant band can pull a mark far out, and the centre too.", "The shares of the highest filled and the lowest empty state are means over any states that are degenerate with them. Those within 0.3 eV can differ, since a flatter band nearby can outweigh that state.", "These states are calculated without spin–orbit coupling, which would split Br 4p.", "The remaining notes are on the crystal's structure and ground state.", "The gap of a halide in r²SCAN is typically 25 to 35% too narrow, by our tests."], "caution": "Some of these results are doubtful; see the notes after them.", "values": {"filled_shells": {"Br 4p": {"electrons_per_atom": 5.7, "centre_eV": -1.36, "lower_mark_eV": -2.9, "upper_mark_eV": -0.3}, "Cl 3p": {"electrons_per_atom": 5.8, "centre_eV": -1.96, "lower_mark_eV": -3.3, "upper_mark_eV": -0.7}}, "shares_within_0.3_eV_of_the_valence_band_top_percent": {"Br 4p": 88, "Cl 3p": 11, "the rest": 1}, "shares_within_0.3_eV_of_the_conduction_band_bottom_percent": {"Br 4p": 3, "Cl 3p": 1, "the rest": 96}, "shares_of_the_highest_filled_state_percent": {"Br 4p": 89, "Cl 3p": 11, "the rest": 1}, "shares_of_the_lowest_empty_state_percent": {"Br 4p": 1, "the rest": 99}}, "structure": {"cell": {"a": 3.889, "b": 13.05, "c": 9.519}, "sites": [["Na", "4c", 0, 0.2748, 0.25], ["Mg", "4a", 0, 0, 0], ["Br", "8f", 0, 0.3653, 0.557], ["Cl", "4c", 0, 0.9304, 0.25]], "relaxed_in": "r²SCAN", "starting_structure": "a calculated one from the Alexandria database"}, "ground_state": {"method": "r²SCAN", "program": "our DFT code", "energy_above_hull_meV_per_atom": 36, "magnetic_order": "none"}, "notes_on_the_results": {"notes": ["The rest of the states lies in shells that aren't named, such as most elements' outer s, or in no orbital, as between the atoms. At the conduction-band bottom it is so large that the named shells are a poor description. Most metals' empty p shells aren't projected on, so their neighbours' counts and shares take in part of that weight."]}, "run_times": {"this_property": ["Our DFT code, r²SCAN single point with density of states (10 atoms, 147 k-points, 1,350-point k-mesh for the density of states): 26 s on 16 vCPUs (Intel Xeon)."]}}